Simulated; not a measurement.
{"formula": "SrRuO3", "space_group": "Pnma", "property": "core-level shift in X-ray photoemission", "of": {"line": "Sr 3d", "reference": "strontium, in space group 225"}, "method": {"name": "r²SCAN without spin–orbit coupling, with a core electron lifted to the Fermi level on one atom in a supercell of 40 atoms, and the valence electrons relaxed (ΔSCF). Our own script subtracts the reference crystal's result", "program": "VASP 6.6.1", "known_error": "Our only tests on magnets were ten lines of Fe, Co, Ni, NiO, Co₃Sn₂S₂, CuBi₂O₄ and VN (to which r²SCAN gives moments), of which divalent Cu's lay 1.5 eV below the measured one, and the others from 0.7 below to 0.4 above, while in ionic oxides without moments most lines were about 1 eV too high."}, "notes": ["A positive shift is a higher binding energy than the reference's. The initial-state part is from the level's depth in the ground state, and the screening part is positive where the hole is screened less well than in the reference. Satellites, vibrations and surfaces are left out.", "The level's depth is from the crystal's own cell, and the screening part from two runs of the supercell with the same settings, with the hole and without. There the hole's atom is a species of its own, and the others may have softer PAW files.", "The reference was calculated at its measured structure.", "The remaining notes are on the crystal's structure and ground state.", "Without a U, r²SCAN can turn an insulating oxide or halide with moments into a metal.", "r²SCAN can give a metal moments that are too large, or that the real one lacks, and can choose the wrong order."], "caution": "Some of these results are doubtful; see the notes after them.", "values": {"binding_energy_from_the_fermi_level_eV": 132.45, "binding_energy_shift_eV": -1.75, "initial_state_part_eV": -2.9, "screening_part_eV": 1.15, "counted_from": "the Fermi level", "reference_counted_from": "the Fermi level"}, "structure": {"cell": {"a": 5.544, "b": 7.846, "c": 5.579}, "sites": [["Sr", "4c", 0.0231, 0.25, 0.4966], ["Ru", "4a", 0, 0, 0], ["O", "4c", 0.4957, 0.25, 0.5564], ["O", "8d", 0.2208, 0.5294, 0.721]], "relaxed_in": "r²SCAN", "starting_structure": "a calculated one from the Materials Project"}, "ground_state": {"method": "r²SCAN", "program": "our DFT code", "energy_above_hull_meV_per_atom": 0, "magnetic_order": "ferromagnetic"}, "notes_on_the_results": {"notes": ["The spins were started in the crystal's ferromagnetic order. The reference, strontium, is calculated with no moments allowed, so any shift includes what the moments themselves do.", "A magnetic oxide or halide that has no gap here may be a false metal, whose orbitals can rearrange throughout the supercell once the hole lowers the symmetry, and so make the hole too cheap. A cell of 20 atoms gives the same cost within 0.1 eV, which shows no sign of such a rearrangement. It doesn't tell whether the real crystal has a gap.", "The remaining notes are on the crystal's structure and ground state.", "The ground state leaves out spin–orbit coupling, which is strong on Ru, and can change or remove the moments, and with them the order and any gap."]}, "run_times": {"this_property": ["VASP, r²SCAN ground state with its core levels, 2 runs: 19 s (1 atom, 16×16×16 k-mesh) and 12 min (20 atoms, 392 k-points, spin-polarised) on 16 vCPUs.", "VASP, r²SCAN ΔSCF core-level binding energy from a ground state and a core-hole run, 3 runs: from 4.1 min (20 atoms, 96 k-points, spin-polarised) to 17 min (40 atoms, 4×4×4 k-mesh, spin-polarised) on 16 vCPUs, summing to 34 min.", "Together these used 12 vCPU-hours.", "Its runs, timed or not, include those on its reference."]}}